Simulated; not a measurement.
{"film": "Co", "face": "Co(0001)", "precursor": "CoCp2", "co_reactants": ["N2O"], "abbreviations": {"CpH": "cyclopentadiene, C5H6", "Cp": "cyclopentadienyl, C5H5"}, "about": "A calculated cycle of thermal atomic layer deposition (ALD), in growth on one face of the film itself, so it says nothing of nucleation on another material. Its values are calculated, and use a measurement only where they say so. The precursor and the process may never have been tried, and volatility wasn't calculated. * marks an adsorbed species, (g) a gas and (s) a solid. Formulas show which atoms are joined, and no multiple bonds.", "caveat": "In rev-vdW-DF2's tests of this slab with Cl, CO and an adatom, a finer k-mesh than the energies' moved an energy of adsorption by up to 0.02 eV (1.2%), a wider cell (where the site was the same) by 0.01 eV (0.7%), and more held layers by 0.02 eV (0.9%), where the percentages are of those energies' mean size. r²SCAN+rVV10 makes the clean slab a stronger magnet than rev-vdW-DF2 does (1.80 μB an atom against 1.67), and can stand apart on it: counted from CH₄ and H₂, it puts a C atom 0.67 eV higher, against at most 0.13 on the pure metals without spin.", "series": ["Thermal ALD on Co(0001) with N2O, in which the metal's precursor changes", "Thermal ALD on Co(0001) from CoCp2, in which the co-reactant changes", "Thermal ALD from CoCp2 and N2O, in which the film or its face changes"], "conditions": "CoCp2 at 10 Pa for 2 s, then N2O at 100 Pa for 10 s, each followed by 5 s in vacuum.", "method": {"slab": "The slab was cut from the crystal at rev-vdW-DF2's lattice (a = 2.478, c = 4.003 Å), and is 6.0 Å thick, with its lowest 50% of atoms held. It's a magnet in rev-vdW-DF2, with up to 1.7 μB on an atom, and the learned potentials that proposed its structures take no spin.", "dft": "Plane-wave PAW DFT in our DFT code. Each adsorbed fragment and each step was calculated alone on a slab about 11 to 14 Å wide. Learned potentials proposed poses and paths, and rev-vdW-DF2 gave the structures and the adsorbates' harmonic vibrations. r²SCAN+rVV10, optB88-vdW and RPBE are single points on those. optB88-vdW is close kin to rev-vdW-DF2, so their agreement shows little. RPBE has no dispersion, and can leave a molecule unbound on those structures, which acts as a false barrier to its landing, so its kinetics means little for bulky precursors.", "network": "The steps were listed by rule: the loss of each ligand, the scissions of small fragments, chosen transfers of H and of ligands, and the ways to volatile products. A step outside that list may be faster. A metal complex or silane that any of our cycles doses is taken only in the pose in which it lands, even where a step makes it on the face. Some have a form that is lower by 0.2 to about 2 eV, so such a step can be far too slow. A larger ligand breaks down only by the one or two routes that a rough search with the learned potential PET-MAD found easiest, and takes H in one order. That choice matters: for one Ru precursor, adding other cycles' carbon fragments cut the growth 7 to 600 times, and the precursor's own deposition thousands of times.", "rates": "Harmonic transition-state theory, on the adsorbates' own modes less a saddle's lowest, with those under 50 cm⁻¹ raised to that, and ideal gases with their full entropy. There's no tunnelling, and equivalent paths count once. Diffusion and a molecule's landing in its adsorbed state are assumed to have no barrier. An atom joins or leaves a solid, with no barrier, as a bare adatom. On a flat face a lone one usually lies well above the solid, so the last ligand may leave more easily at a real step or island. A metal atom can also do so with one of the face's O, as at a kink, and in a further run with one halogen. Either can give etching, which may or may not be real. Where DFT's layers of a compound film's own elements, or of Al or Zn, gather into islands, atoms also pass straight between those and the solids, which can speed etching as well as growth, though a step's values are a lone adatom's. Other atoms first have to leave theirs.", "simulation": "Our own mean-field rate equations, with 15 sites a nm² and nothing fitted to measurements, ran from the clean face for up to 100 cycles. Residues can go on building up for thousands, so even a growth that isn't marked as still changing may later fall, or stop. By-products never return, one with a metal, Si or B but no C or H leaves no faster than its vapour pressure in that functional allows (where it isn't also a reactant, and the calculated solids and 100 Pa of O2 can make it up; RPBE's is often many powers of ten above the others', and can give false etching), and the face keeps its structure. In a cycle, residues stay on top and block the face, and a solid that their chemical potentials favour is only noted. The precursor was also run by itself, on the steps that all its cycles on this face share, and once more with its metal's carbides, nitrides, oxides and phosphides free to grow and one atomic layer of the film within reach. Any carbon of its own can also become graphite, with no barrier, in a third such run, and in no other. In those three its own O, and its N except on a nitride, are crowded as its other fragments are. No other solid has a surface of its own, so the model can miss the growth of an oxide that ends a real window. The cycles ended sooner only where they repeated exactly, or were very slow to integrate. Any others are marked as still changing if their deposit varied by over 5% plus 0.005 atoms a nm² in the last 30, unless they swing. A swing's mean can depend on the time steps. Bare foreign adatoms that are under 1e-20 a site name no solid, unless the face also holds islands of them, or bare carbon chains.", "crowding": "A fragment's binding weakens as in DFT's layers of it, or of one with the same two or more atoms other than H, and steeply beyond the densest, which a small cell can make too sharp for a large ligand. Any other, and NH3, is raised by the layer's spreading pressure times its van der Waals footprint, and if it's volatile by at most its binding. Any attraction in DFT's layers is left out, unless single atoms gather into islands. A gas with a calculated vapour pressure counts as volatile above 1e-4 Pa, a sharp switch that can itself start or stop the growth. Only this cycle's own layers lend their curves, so another cycle on this face may crowd the same fragment differently. A molecule that may lie on top of the layer takes almost no room, so one that evaporates slowly can pile up past a layer. A metal complex's saddle is raised as its reactants are, and any other by the mean of its two sides. There are no hydrogen bonds between unlike species, so NH3 and H2O are hindered too much. In 5678 of our rev-vdW-DF2 calculations of a fragment or a saddle in a layer of another, made after this rule was chosen, the mean rise was 0.52 eV, and 0.80 eV by this rule, whose mean error was 0.50 eV (77% of the rises' mean size). 40% of those layers were of O, CO, Cl or F, and 75% on pure metals. A full layer can jam, since a step's products need their whole size in it, which can give a false lack of growth. Growth can be very sensitive to those sizes: making one residue 7% smaller cut one cycle's a hundredfold, and giving fragments that differ only in H their own sizes, in place of one, moved some onsets by over 200 K, in several functionals alike. The model also assumes that H crowds only H, that bare metal atoms crowd only each other, that a co-reactant's own O, N, halogen, Si, B, Al or Zn species crowd only each other (but for O beside a halide or oxide precursor), and that all the rest crowd each other. In DFT's layers those groups do crowd each other. The assumption stands in for a real layer's defects and for reactions on top of it, so the groups' amounts can add up to more than a real face holds. One further run has a single group. Where a layer was calculated in two cells, and its lone fragment binds more strongly in the wider one than in the narrower, that gain is left out, as is any smaller repulsion."}, "checks_against_measurements": ["This model missed our pass mark against published processes (70% of each outcome right, and temperatures within 50 K, better than guessing their median and 75% in order). So did an earlier version, whose cases guided its changes. It ran at its own doses, on flat faces, and is fitted to no case, but wasn't built blind to any. Growth counted, self-limited or not, at any temperature that the paper tried, unless one foreign solid stayed favoured. The figures are rev-vdW-DF2's. Its new cases are too few for a pass. Of 6 processes that grew the metal, it grew it in 3, but all of those are just old cases with one more dose. In 6 that grew an oxide or a nitride, it grew no metal, but nothing else either. For 7 precursors, its temperatures of decomposition were a mean 219 K from the published ones (42% of the absolute temperature; +162 K with its sign), or 120 K (23%; +40 K) if their carbon can become graphite, against 85 K for guessing their median. Many of the published ones are only upper bounds, and one is disputed. On the old cases, which are no test of the changes, it grew the metal in 19 of the 24 that did (RPBE in 4, and rev-vdW-DF2 in 2 if every adsorbate crowds every other), and wrongly in 3 of the 11 that didn't. It was off by 78 K (16%; +58 K) in 18 lowest reported temperatures of growth, against 47 K for guessing, and by 267 K (50%; +255 K) in 8 of decomposition, or 126 K (24%; +37 K) with graphite, against 86 K. Temperatures outside 50 to 650 °C count as those ends, and without graphite 9 of the 15 precursors didn't decompose below 650 °C. Most of the processes that grew the metal burn the ligands of Ru, Rh or Ir, and none confirms the model's growth from a chloride, or of a silicide or an aluminide.", "The model also missed our pass mark on published processes for Co, Cu, Ni, Pt, W and four nitrides, with no silicide or aluminide among them. They were listed beforehand, but the model was then changed after runs on closely related cycles, and a few weren't calculated. In rev-vdW-DF2 it grew the metal in 13 of 15 that did (7 if every adsorbate crowds every other, and 4 in RPBE), though two of those were only a Cu precursor's own decomposition. The count stayed at 13 until more of nitrogen's steps were added, which made it 14, but that came after these results had been seen, so the gain is no test. It grew the metal in just 2 of 12 more that had been set aside as poorer tests. It grew a conducting nitride in 2 of 10 that did, and only from 450 °C. Of 28 that gave an oxide, another nitride or nothing, it wrongly grew the conductor in 11 (4 with that crowding), and nothing in 14. With O₂ or O₃ as the only co-reactant, all 12 processes of Co, Cu, Ni and W really gave oxides, but it gave the metal in 7. It was off by a mean 122 K (23% of the absolute temperature; +89 K with its sign) in 11 lowest reported temperatures of growth, most of all on the nitrides, against 79 K for guessing their median. In 11 temperatures of decomposition, many only bounds and none on Cu or Ni, it was off by 264 K (51%; +264 K), or 135 K (26%; +84 K) with graphite, against 66 K. Those figures count as 650 °C the 2 that didn't grow below that, and the 7 that didn't decompose (1 with graphite).", "Against the tabulated enthalpies of 26 whole reactions of 12 precursors (halides, carbonyls and RuO₄), for each molecule of precursor, the mean absolute error was 1.57 eV (47% of the mean size) in rev-vdW-DF2, 1.59 (47%) in r²SCAN+rVV10, 1.94 (57%) in optB88-vdW and 1.76 (52%) in RPBE. Every one was too far uphill in every method, so the methods' spread doesn't show this error. VASP repeated three of them in all but RPBE, and was a further 0.05 to 0.36 eV uphill (2% to 13% of the error). In rev-vdW-DF2, 93 differences between them of over 0.3 eV (5.1 on average) were 15% off, and 95% had the right sign. So rev-vdW-DF2 missed our pass mark (0.5 eV and 15%). For 3 that burn two precursors' ligands, the mean absolute error was 5.53 eV (8.9% of the mean size) in rev-vdW-DF2, 4.46 (7.1%) in r²SCAN+rVV10, 5.67 (9.1%) in optB88-vdW and 4.88 (7.8%) in RPBE. So rev-vdW-DF2 missed our pass mark (the same).", "Against 15 barriers of small molecules on Ru, Rh, Ir and NiAl, derived from measurements (three are those of functionals that match molecular beams, one of them RPBE), the mean absolute error was 0.41 eV (46% of the mean size) in rev-vdW-DF2, 0.50 (55%) in r²SCAN+rVV10, 0.35 (39%) in optB88-vdW and 0.16 (18%) in RPBE. On average rev-vdW-DF2 put the 7 from the gas 0.56 eV (77%) too low, the 5 splittings on the surface 0.29 eV (31%) too low and the 3 recombinations 0.28 eV (22%) too high. In rev-vdW-DF2, 29 differences between them of over 0.2 eV (0.87 on average) were 58% off, and 86% had the right sign. So rev-vdW-DF2 missed our pass mark (0.2 eV and 25%, with differences under 50% off and 85% right in sign). RPBE met it. Trends between faces are barely tested. No measured case had a halogen, a precursor or a large ligand, or was on Mo or a silicide.", "Against 9 binding energies of H, O and small molecules on Ru, Rh and Ir, derived from measurements, the mean absolute error was 0.33 eV (29% of the mean size) in rev-vdW-DF2, 0.49 (43%) in r²SCAN+rVV10, 0.33 (29%) in optB88-vdW and 0.29 (25%) in RPBE. In rev-vdW-DF2, all of them were too strong. RPBE's error is mostly that of NH₃ and two alkanes, which it binds too weakly or not at all. In rev-vdW-DF2, 7 differences between them of over 0.2 eV (0.61 on average) were 25% off, and 100% had the right sign. So rev-vdW-DF2 missed our pass mark (0.2 eV and 25%, with differences under 50% off and 85% right in sign). Trends between faces are barely tested. No measured case had a halogen, a precursor or a large ligand, or was on Mo or a compound."], "this_network": {"fragments": 87, "steps": {"with a saddle": 144, "with no saddle on their lowest proposed path": 2, "with an estimated top": 4}, "layers": 18}, "how_steps_are_given": "Each functional's list is the reaction energy and the barrier (electronic, in eV), and log10 of the rate constant per second at 200, 300 and 400 °C. All are for the bare face, and count from reactants that lie apart, so crowding changes them. A rate is the constant times each reactant's coverage, and a landing's is for one site at its dose's pressure. The bonds and the prefactor are rev-vdW-DF2's, and the prefactor goes with the electronic barrier at 300 °C. The lists of fastest steps rank only scissions, chosen transfers and desorption, and not additions or most other reverse steps, which may be faster.", "cycle": {"simulation": "rev-vdW-DF2's at 350 °C", "outcome": "self-limited growth", "its last cycle's balance for each Co atom, to two figures, without traces but with side reactions, which an endless supply of gas can make huge": "CoCp2(g) + 19 N2O(g) → Co(s) + 8.8 CO2(g) + 0.18 HCN(g) + 1.1 CO(g) + 4.6 H2(g) + 19 N2(g) + 0.29 H2O(g)", "route": "One closed route along that cycle's net flows, for one unit of Co. Others run beside it, so its net reaction needn't be the balance.", "net": {"reaction": "CoCp2(g) + 20 N2O(g) → Co(s) + 10 CO2(g) + 5 H2(g) + 20 N2(g)", "electronic energy, and free energy at 200, 300 and 400 °C with each gas at 1 bar, in eV": {"rev-vdW-DF2": [-46.58, -57.59, -59.54, -61.54], "r²SCAN+rVV10": [-48.5, -59.51, -61.46, -63.46], "optB88-vdW": [-48.57, -59.59, -61.54, -63.53], "RPBE": [-48.48, -59.49, -61.44, -63.44]}, "agreement": "The functionals agree on the sign at 300 °C, where they differ by up to 2.00 eV, or 3% of its mean size.", "by_other_methods": {"about": "Enthalpy at 298 K, partly from measurement. The gases and the solid's free atoms are in each method, in Gaussians, with rev-vdW-DF2's vibrations. The atoms condense by their elements' measured enthalpies of sublimation (CRC Handbook, 2000), and a compound forms from its elements in rev-vdW-DF2. It has no spin–orbit coupling, whose lowering of a heavy atom would put deposition further downhill. No rate or simulation uses it. Against the tabulated enthalpies of 12 reductions of gaseous halides and oxides by H₂, the mean absolute error was 0.46 eV (20% of the mean size) in ωB97M-V, 0.55 (23%) in ωB97M(2) and 0.35 (15%) in CCSD(T). So ωB97M-V missed our pass mark (0.5 eV and 15%). On the 26 reactions by which the slabs' methods were checked, the mean absolute error was 0.72 eV (21% of the mean size) in ωB97M-V, 0.85 (25%) in ωB97M(2) and 0.32 (9.4%) in CCSD(T). On the 3 that burn ligands, the mean absolute error was 1.68 eV (2.7% of the mean size) in ωB97M-V, 1.68 (2.7%) in ωB97M(2) and 0.32 (2.1%) in CCSD(T) (on the 1 that gave a value). No scored case had Rh or Ir. The double hybrid ωB97M(2) can break down on Ni and Co complexes: it gives 4.0 eV for Ni(CO)4 → Ni + 4 CO, over twice CCSD(T)'s 1.9. No scored case had Co.", "enthalpy_at_25_°C_eV": {"ωB97M-V": -61.8, "ωB97M(2)": -59.64}}}, "doses": [{"dose": "CoCp2", "sum": "CoCp2(g) → Co(s) + 2 CCHCC* + 4 H2(g) + 2 C*", "steps": [{"step": "CoCp2(g) → CoCp2*", "rev-vdW-DF2": [-1.39, 0.0, 3.8, 3.7, 3.7], "r²SCAN+rVV10": [-1.31, 0.0, 3.8, 3.7, 3.7], "optB88-vdW": [-1.42, 0.0, 3.8, 3.7, 3.7], "RPBE": [-0.11, 0.0, -0.6, -0.5, -0.4]}, {"step": "CoCp2* → Co(cyclo[CCHCHCHCH])(Cp)* + H*", "rev-vdW-DF2": [-1.62, 0.27, 11.1, 11.3, 11.5], "r²SCAN+rVV10": [-1.8, 0.34, 10.3, 10.6, 10.9], "optB88-vdW": [-1.44, 0.4, 9.7, 10.2, 10.5], "RPBE": [-0.49, 0.69, 6.6, 7.6, 8.3], "bonds_at_the_saddle": "C–H 1.52 Å", "log10_prefactor": 13.7}, {"step": "Co(cyclo[CCHCHCHCH])(Cp)* → Co(Cp)* + cyclo[CCHCHCHCH]*", "rev-vdW-DF2": [0.67, 0.8, 4.9, 6.3, 7.4], "r²SCAN+rVV10": [0.78, 0.78, 5.6, 7.0, 7.9], "optB88-vdW": [0.64, 0.76, 5.3, 6.7, 7.6], "RPBE": [0.47, 0.68, 6.1, 7.4, 8.3], "bonds_at_the_saddle": "Co–C 2.89 Å", "log10_prefactor": 13.3}, {"step": "Co(Cp)* → Co* + (Cp)*", "rev-vdW-DF2": [0.11, 0.52, 7.3, 8.1, 8.6], "r²SCAN+rVV10": [0.1, 0.55, 7.0, 7.9, 8.5], "optB88-vdW": [0.24, 0.66, 5.8, 6.9, 7.6], "RPBE": [0.72, 1.23, -0.3, 1.8, 3.3], "bonds_at_the_saddle": "Co–C 2.63 Å", "log10_prefactor": 12.6}, {"step": "(Cp)* → CHCHCHCHCH*", "rev-vdW-DF2": [0.26, 0.79, 4.8, 6.2, 7.1], "r²SCAN+rVV10": [0.16, 0.94, 3.3, 4.9, 6.0], "optB88-vdW": [0.36, 0.86, 4.1, 5.6, 6.6], "RPBE": [0.47, 0.93, 3.3, 4.9, 6.1], "bonds_at_the_saddle": "C–C 2.02 Å", "log10_prefactor": 13.1}, {"step": "cyclo[CCHCHCHCH]* → CHCHCHCHC*", "rev-vdW-DF2": [-0.53, 0.38, 8.8, 9.4, 9.9], "r²SCAN+rVV10": [-0.41, 0.42, 8.3, 9.0, 9.5], "optB88-vdW": [-0.5, 0.46, 7.9, 8.7, 9.3], "RPBE": [-0.4, 0.49, 7.5, 8.4, 9.0], "bonds_at_the_saddle": "C–C 1.86 Å", "log10_prefactor": 12.7}, {"step": "CHCHCHCHCH* → CHCHCHCHC* + H*", "rev-vdW-DF2": [-0.18, 0.32, 10.5, 11.0, 11.4], "r²SCAN+rVV10": [0.11, 0.69, 6.6, 7.8, 8.6], "optB88-vdW": [-0.21, 0.32, 10.5, 11.0, 11.4], "RPBE": [-0.18, 0.37, 10.0, 10.6, 11.0], "bonds_at_the_saddle": "C–H 1.63 Å", "log10_prefactor": 13.9}, {"step": "CHCHCHCHC* → CCHCHCHC* + H*", "times": "2", "rev-vdW-DF2": [-0.33, 0.26, 11.5, 11.9, 12.1], "r²SCAN+rVV10": [-0.3, 0.42, 9.8, 10.4, 10.9], "optB88-vdW": [-0.4, 0.25, 11.6, 11.9, 12.2], "RPBE": [-0.6, 0.25, 11.6, 11.9, 12.1], "bonds_at_the_saddle": "C–H 1.60 Å", "log10_prefactor": 14.1}, {"step": "CCHCHCHC* → CCHCCHC* + H*", "times": "2", "rev-vdW-DF2": [0.49, 0.98, 3.8, 5.4, 6.5], "r²SCAN+rVV10": [0.73, 1.3, 0.4, 2.6, 4.1], "optB88-vdW": [0.69, 1.2, 1.5, 3.5, 4.8], "RPBE": [1.01, 1.53, -2.0, 0.6, 2.4], "bonds_at_the_saddle": "C–H 1.63 Å", "log10_prefactor": 14.0}, {"step": "CCHCCHC* → CCHC* + CHC*", "times": "2", "rev-vdW-DF2": [0.32, 1.21, 1.0, 3.2, 4.7], "r²SCAN+rVV10": [0.24, 1.17, 1.5, 3.6, 5.1], "optB88-vdW": [0.35, 1.25, 0.6, 2.9, 4.5], "RPBE": [0.33, 1.27, 0.4, 2.7, 4.3], "bonds_at_the_saddle": "C–C 2.08 Å", "log10_prefactor": 13.8}, {"step": "CCHC* → CHC* + C*", "times": "2", "rev-vdW-DF2": [0.11, 1.08, 2.3, 4.3, 5.6], "r²SCAN+rVV10": [0.18, 1.13, 1.8, 3.8, 5.3], "optB88-vdW": [0.13, 1.1, 2.1, 4.1, 5.5], "RPBE": [0.26, 1.2, 1.0, 3.2, 4.7], "bonds_at_the_saddle": "C–C 2.02 Å", "log10_prefactor": 13.7}, {"step": "CHC* → C2* + H*", "times": "2", "rev-vdW-DF2": [0.48, 1.22, 1.7, 3.8, 5.3], "r²SCAN+rVV10": [0.34, 1.28, 1.1, 3.3, 4.9], "optB88-vdW": [0.49, 1.25, 1.4, 3.5, 5.1], "RPBE": [0.53, 1.31, 0.8, 3.1, 4.7], "bonds_at_the_saddle": "C–H 1.69 Å", "log10_prefactor": 14.6}, {"step": "CHC* + C2* → CCHCC*", "times": "2", "rev-vdW-DF2": [-0.23, 0.95, 2.9, 4.7, 5.9], "r²SCAN+rVV10": [-0.07, 1.1, 1.3, 3.3, 4.8], "optB88-vdW": [-0.24, 0.97, 2.7, 4.5, 5.8], "RPBE": [-0.28, 0.98, 2.6, 4.4, 5.7], "bonds_at_the_saddle": "C–C 1.99 Å", "log10_prefactor": 13.0}, {"step": "2 H* → H2*, with no saddle by assumption", "times": "4", "note": "Many starts of H2* fell apart as they relaxed on the learned potential PET-MAD, so the simulation lets it split and rejoin with no saddle, beside any path that has one. DFT didn't test that.", "reaction_energy_eV": {"rev-vdW-DF2": 0.81, "r²SCAN+rVV10": 0.94, "optB88-vdW": 0.78, "RPBE": 0.78}}, {"step": "H2* → H2(g)", "times": "4", "rev-vdW-DF2": [0.29, 0.29, 11.6, 12.0, 12.3], "r²SCAN+rVV10": [0.34, 0.34, 11.0, 11.6, 11.9], "optB88-vdW": [0.22, 0.22, 12.4, 12.7, 12.9], "RPBE": [0.02, 0.02, 13.0, 13.1, 13.1], "log10_prefactor": 14.6}, {"step": "Co* → Co(s)", "reaction_energy_eV": {"rev-vdW-DF2": -1.03, "r²SCAN+rVV10": -0.95, "optB88-vdW": -0.98, "RPBE": -0.94}}]}, {"dose": "N2O", "sum": "2 CCHCC* + 20 N2O(g) + 2 C* → 10 CO2(g) + H2(g) + 20 N2(g)", "steps": [{"step": "CCHCC* → CHC* + C2*", "times": "2", "rev-vdW-DF2": [0.23, 1.18, 1.1, 3.3, 4.8], "r²SCAN+rVV10": [0.07, 1.17, 1.2, 3.4, 4.9], "optB88-vdW": [0.24, 1.2, 0.9, 3.1, 4.6], "RPBE": [0.28, 1.25, 0.4, 2.7, 4.3], "bonds_at_the_saddle": "C–C 1.99 Å", "log10_prefactor": 13.7}, {"step": "N2O(g) → N2O*", "times": "20", "rev-vdW-DF2": [-0.82, 0.0, 5.1, 5.0, 5.0], "r²SCAN+rVV10": [-0.93, 0.0, 5.1, 5.0, 5.0], "optB88-vdW": [-0.82, 0.0, 5.1, 5.0, 5.0], "RPBE": [0.28, 0.28, -1.3, -0.7, -0.3]}, {"step": "N2O* → N2* + O*", "times": "20", "rev-vdW-DF2": [-2.8, 0.04, 12.1, 12.2, 12.2], "r²SCAN+rVV10": [-2.91, 0.0, 12.9, 12.8, 12.8], "optB88-vdW": [-2.91, 0.04, 12.1, 12.2, 12.2], "RPBE": [-3.05, 0.06, 11.8, 12.0, 12.0], "bonds_at_the_saddle": "N–O 1.44 Å", "log10_prefactor": 12.5}, {"step": "CHC* → CH* + C*", "times": "2", "rev-vdW-DF2": [0.49, 1.36, -1.0, 1.4, 3.2], "r²SCAN+rVV10": [1.23, 1.84, -6.2, -2.9, -0.5], "optB88-vdW": [0.47, 1.36, -1.1, 1.3, 3.1], "RPBE": [0.66, 1.48, -2.4, 0.3, 2.2], "bonds_at_the_saddle": "C–C 1.91 Å", "log10_prefactor": 13.3}, {"step": "C2* + O* → CCO*", "times": "2", "rev-vdW-DF2": [-0.07, 1.82, -6.0, -2.6, -0.3], "r²SCAN+rVV10": [0.1, 2.09, -8.9, -5.0, -2.3], "optB88-vdW": [-0.12, 1.86, -6.3, -2.9, -0.5], "RPBE": [-0.59, 1.84, -6.2, -2.8, -0.4], "bonds_at_the_saddle": "C–O 1.77 Å", "log10_prefactor": 13.4}, {"step": "CCO* → CO* + C*", "times": "2", "rev-vdW-DF2": [-0.18, 0.66, 6.0, 7.2, 8.0], "r²SCAN+rVV10": [0.4, 1.04, 1.9, 3.8, 5.1], "optB88-vdW": [-0.12, 0.72, 5.4, 6.6, 7.5], "RPBE": [0.2, 0.88, 3.6, 5.2, 6.3], "bonds_at_the_saddle": "C–C 1.79 Å", "log10_prefactor": 12.9}, {"step": "N2* → N2(g)", "times": "20", "rev-vdW-DF2": [0.58, 0.58, 9.7, 10.6, 11.2], "r²SCAN+rVV10": [0.59, 0.59, 9.5, 10.5, 11.1], "optB88-vdW": [0.57, 0.57, 9.7, 10.6, 11.2], "RPBE": [0.12, 0.12, 13.0, 13.1, 13.1], "log10_prefactor": 15.7}, {"step": "CH* + O* → HCO*", "times": "2", "rev-vdW-DF2": [0.82, 1.47, -2.3, 0.4, 2.4], "r²SCAN+rVV10": [0.61, 1.36, -1.2, 1.3, 3.1], "optB88-vdW": [0.83, 1.5, -2.7, 0.1, 2.1], "RPBE": [0.67, 1.46, -2.2, 0.5, 2.4], "bonds_at_the_saddle": "C–O 1.78 Å", "log10_prefactor": 13.3}, {"step": "HCO* → CO* + H*", "times": "2", "rev-vdW-DF2": [-1.08, 0.18, 11.8, 12.1, 12.3], "r²SCAN+rVV10": [-1.0, 0.28, 10.7, 11.2, 11.5], "optB88-vdW": [-1.05, 0.18, 11.8, 12.0, 12.3], "RPBE": [-1.19, 0.15, 12.1, 12.3, 12.5], "bonds_at_the_saddle": "C–H 1.12 Å", "log10_prefactor": 13.6}, {"step": "C* + O* → CO*", "times": "6", "rev-vdW-DF2": [-0.54, 1.74, -5.0, -1.8, 0.5], "r²SCAN+rVV10": [-0.79, 1.6, -3.5, -0.6, 1.5], "optB88-vdW": [-0.55, 1.76, -5.2, -1.9, 0.4], "RPBE": [-0.97, 1.66, -4.1, -1.0, 1.1], "bonds_at_the_saddle": "C–O 1.80 Å", "log10_prefactor": 13.5}, {"step": "CO* + O* → CO2*", "times": "10", "rev-vdW-DF2": [1.2, 1.43, -2.2, 0.5, 2.4], "r²SCAN+rVV10": [1.07, 1.16, 0.7, 2.8, 4.4], "optB88-vdW": [1.15, 1.41, -2.0, 0.6, 2.5], "RPBE": [0.49, 1.3, -0.8, 1.6, 3.3], "bonds_at_the_saddle": "O–C 1.59 Å", "log10_prefactor": 13.0}, {"step": "CO2* → CO2(g)", "times": "10", "rev-vdW-DF2": [0.16, 0.16, 12.5, 12.6, 12.7], "r²SCAN+rVV10": [0.23, 0.23, 11.7, 12.0, 12.1], "optB88-vdW": [0.21, 0.21, 11.9, 12.1, 12.3], "RPBE": [-0.07, 0.0, 13.0, 13.1, 13.1], "log10_prefactor": 14.0}, {"step": "2 H* → H2*, with no saddle by assumption", "values": "as above"}, {"step": "H2* → H2(g)", "values": "as above"}]}]}, "competing_reactions": {"fastest_steps_of_each_reactant_and_ligand": {"CoCp2*": [{"step": "CoCp2* → Co(cyclo[CCHCHCHCH])(Cp)* + H*", "values": "as above"}, {"step": "CoCp2* + O* → Co(cyclo[CCHCHCHCH])(Cp)* + OH*", "rev-vdW-DF2": [-1.31, 0.79, 5.3, 6.5, 7.4], "r²SCAN+rVV10": [-1.68, 0.53, 8.2, 8.9, 9.4], "optB88-vdW": [-1.15, 0.9, 4.1, 5.6, 6.6], "RPBE": [-0.24, 1.11, 1.9, 3.7, 5.0], "bonds_at_the_saddle": "C–H 1.43 Å, H–O 1.30 Å", "log10_prefactor": 13.5}, {"step": "CoCp2* → CoCp2(g)", "rev-vdW-DF2": [1.39, 1.39, 3.7, 6.0, 7.7], "r²SCAN+rVV10": [1.31, 1.31, 4.5, 6.7, 8.3], "optB88-vdW": [1.42, 1.42, 3.4, 5.8, 7.4], "RPBE": [0.11, 0.11, 13.0, 13.1, 13.1], "log10_prefactor": 18.3}], "N2O*": [{"step": "N2O* → N2* + O*", "values": "as above"}, {"step": "N2O* → NO* + N*", "rev-vdW-DF2": [-1.77, 0.32, 9.4, 10.0, 10.4], "r²SCAN+rVV10": [-1.06, 0.68, 5.6, 6.8, 7.7], "optB88-vdW": [-1.74, 0.32, 9.4, 10.0, 10.4], "RPBE": [-1.63, 0.38, 8.7, 9.4, 9.9], "bonds_at_the_saddle": "N–N 1.75 Å", "log10_prefactor": 12.8}, {"step": "N2O* → N2O(g)", "rev-vdW-DF2": [0.82, 0.82, 7.7, 9.2, 10.2], "r²SCAN+rVV10": [0.93, 0.93, 6.4, 8.2, 9.3], "optB88-vdW": [0.82, 0.82, 7.7, 9.2, 10.2], "RPBE": [-0.28, 0.0, 13.0, 13.1, 13.1], "log10_prefactor": 16.4}], "(Cp)*": [{"step": "(Cp)* → CHCHCHCHCH*", "values": "as above"}, {"step": "(Cp)* → cyclo[CCHCHCHCH]* + H*", "rev-vdW-DF2": [0.62, 1.12, 3.0, 4.9, 6.2], "r²SCAN+rVV10": [0.69, 1.36, 0.4, 2.7, 4.4], "optB88-vdW": [0.66, 1.16, 2.5, 4.5, 5.8], "RPBE": [0.69, 1.21, 2.0, 4.0, 5.5], "bonds_at_the_saddle": "C–H 1.81 Å", "log10_prefactor": 14.7}, {"step": "(Cp)* + O* → cyclo[CCHCHCHCH]* + OH*", "rev-vdW-DF2": [0.93, 1.4, -0.5, 1.8, 3.5], "r²SCAN+rVV10": [0.81, 1.21, 1.5, 3.5, 5.0], "optB88-vdW": [0.95, 1.45, -1.1, 1.4, 3.2], "RPBE": [0.93, 1.43, -0.8, 1.6, 3.3], "bonds_at_the_saddle": "C–H 1.54 Å, H–O 1.16 Å", "log10_prefactor": 14.2}]}, "the_precursor_alone": {"about": "One dose and purge of the precursor on the clean face at 400 °C, in rev-vdW-DF2's simulation.", "gases_given_off_less_taken_up_per_nm2": {"H2(g)": 6.7, "CoCp2(g)": -1.6, "C2H2(g)": 0.017}, "left_on_each_nm2": {"C*": 4.5, "CCHCC*": 3.0}, "one_of_its_routes": "CoCp2(g) → Co(s) + 2 CCHCC* + 4 H2(g) + 2 C*", "steps": [{"step": "CoCp2(g) → CoCp2*", "values": "as above"}, {"step": "CoCp2* → Co(cyclo[CCHCHCHCH])(Cp)* + H*", "values": "as above"}, {"step": "Co(cyclo[CCHCHCHCH])(Cp)* → Co(Cp)* + cyclo[CCHCHCHCH]*", "values": "as above"}, {"step": "Co(Cp)* → Co* + (Cp)*", "values": "as above"}, {"step": "(Cp)* → CHCHCHCHCH*", "values": "as above"}, {"step": "cyclo[CCHCHCHCH]* → CHCHCHCHC*", "values": "as above"}, {"step": "CHCHCHCHCH* → CHCHCHCHC* + H*", "values": "as above"}, {"step": "CHCHCHCHC* → CCHCHCHC* + H*", "times": "2", "values": "as above"}, {"step": "CCHCHCHC* → CCHCCHC* + H*", "times": "2", "values": "as above"}, {"step": "CCHCCHC* → CCHC* + CHC*", "times": "2", "values": "as above"}, {"step": "CCHC* → CHC* + C*", "times": "2", "values": "as above"}, {"step": "CHC* → C2* + H*", "times": "2", "values": "as above"}, {"step": "CHC* + C2* → CCHCC*", "times": "2", "values": "as above"}, {"step": "2 H* → H2*, with no saddle by assumption", "times": "4", "values": "as above"}, {"step": "H2* → H2(g)", "times": "4", "values": "as above"}, {"step": "Co* → Co(s)", "values": "as above"}]}, "by_thermodynamics": {"about": "Each reactant's most favourable overall reaction by itself or with the film, whatever its rate, among the calculated solids and this network's gases, by rev-vdW-DF2's free energy at 300 °C.", "CoCp2": {"reaction": "CoCp2(g) → Co(s) + 15/2 C(s) + 5/2 CH4(g)", "electronic energy, and free energy at 200, 300 and 400 °C with each gas at 1 bar, in eV": {"rev-vdW-DF2": [-4.98, -5.65, -5.78, -5.89], "r²SCAN+rVV10": [-5.1, -5.76, -5.89, -6.0], "optB88-vdW": [-5.12, -5.78, -5.91, -6.03], "RPBE": [-3.95, -4.61, -4.74, -4.86]}, "agreement": "The functionals agree on the sign at 300 °C, where they differ by up to 1.17 eV, or 21% of its mean size."}, "N2O": {"reaction": "3/4 Co(s) + N2O(g) → 1/4 Co3O4(s) + N2(g)", "electronic energy, and free energy at 200, 300 and 400 °C with each gas at 1 bar, in eV": {"rev-vdW-DF2": [-2.32, -2.25, -2.23, -2.21], "r²SCAN+rVV10": [-2.92, -2.85, -2.83, -2.81], "optB88-vdW": [-2.59, -2.52, -2.5, -2.48], "RPBE": [-1.91, -1.84, -1.82, -1.8]}, "agreement": "The functionals agree on the sign at 300 °C, where they differ by up to 1.01 eV, or 43% of its mean size."}}, "decomposition_in_the_gas": {"method": "Single points in Gaussian bases in our DFT code, on PBE0-D3(BJ) structures, for the single steps that a search with the learned potential OrbMol-v2 found likeliest. Saddles have transition-state theory's rates, and bonds that break without one a ceiling, from rejoining at every collision. The rates are for 10 Pa of the vapour in 100 Pa of N2, and are forward ones alone, so less is lost where the products rejoin. Surfaces, chains and routes of several steps aren't counted, and can be far faster. Against 5 measured rates of silanes' and aluminium alkyls' eliminations at high pressure, the rates were off by a mean factor of 18.1 in ωB97M-V, 19.8 in PBE0-D3(BJ) and 86.0 in r²SCAN-D4. As free-energy barriers, in ωB97M-V, 8 differences between them of over 0.2 eV (0.68 on average) were 29% off, and 100% had the right sign. So ωB97M-V missed our pass mark (tenfold, with differences under 50% off and 85% right in sign). No transition metal's rate was checked, nor the slowing at low pressure. These rates aren't in the simulation.", "CoCp2": {"fastest_at_400_°C": "CoCp2 → CoCp + Cp", "doubts": ["Some of these results are doubtful; see the notes after them."], "log10 of a ceiling on the calculated channels' forward rate per second at 200, 300 and 400 °C": {"ωB97M-V": [-18.3, -11.6, -6.9], "PBE0-D3(BJ)": [-18.1, -11.4, -6.7], "r²SCAN-D4": [-22.8, -15.3, -10.0], "ωB97M(2)": [-30.3, -21.5, -15.3], "CCSD(T)": [-26.1, -18.1, -12.4]}, "notes_on_the_results": {"doubts": ["ωB97M-V's energy of CoCp2 → CoCp + Cp is 71 kJ/mol below CCSD(T)'s 435 (both electronic), so the main value is unsure.", "The energy of CoCp2 → CoCp + Cp by ωB97M(2) lies 68 kJ/mol outside the other functionals' 361 to 404 (all electronic). Either side may be wrong."]}}, "N2O": {"fastest_at_400_°C": "N2O → N2 + O", "doubts": ["Some of these results are doubtful; see the notes after them."], "log10 of a ceiling on the calculated channels' forward rate per second at 200, 300 and 400 °C": {"ωB97M-V": [-8.2, -5.2, -3.2], "PBE0-D3(BJ)": [-12.3, -8.5, -5.9], "r²SCAN-D4": [-14.2, -10.2, -7.3], "ωB97M(2)": [-8.5, -5.5, -3.4], "CCSD(T)": [-7.4, -4.6, -2.6]}, "notes_on_the_results": {"doubts": ["The fastest channel, N2O → N2 + O, needs a change of spin, so its real rate may be lower by many powers of ten."]}}}}, "simulated_growth": {"about": "Simulated every 25 °C. Growth is the metal's atoms a nm² in the last cycle, and counts from 0.15. It's unlimited, as in chemical vapour deposition, if it's over 30 or if a dose of the precursor by itself still deposits over a quarter as much after 200 to 1,900 s of it, on the shared steps, which lack any traps or routes that this cycle's add. That deposit may then still be changing, by tenfold or more. What one reactant deposits otherwise is named at about that share, and etching is a net loss of the metal. Such rates assume an endless supply of gas. Self-limited growth needn't be saturated, since the cycle may clear the residues that stop a reactant by itself. A window is where growth is self-limited, the metal's share of the deposit is within 9 at.% of the film's, the precursor doesn't go on depositing with its residues, and no foreign solid is named. One is named only if it's favoured at the end of every dose (in unlimited growth, of the precursor's), among the elements and the incomplete set of compounds, nearly all binary, that were calculated. The face also has to hold over one atom a nm² of each of its foreign elements, even if only in whole ligands, so a solid may be favoured within a window too. Of several, the one that gains most for each of its atoms is named, though another may be more stable. All four functionals put every checked deposition from a halide, a carbonyl or RuO4 too far uphill, by about half of its enthalpy's mean size, so a lack of growth, or etching, may be false even where they agree.", "doubt": "With no Hubbard U, rev-vdW-DF2 forms CoO from its elements with a static energy of -1.58 eV, 32% less in size than r²SCAN+rVV10's -2.33, so it may miss an oxide. The precursor's carbon has no sink in the model's main runs, so any that stays shuts the face, and limits the growth by assumption. A lack of deposition by the precursor alone, or a window's upper end, is therefore no sign that it's stable. In the other limit, if its carbon can also become graphite with no barrier, which may be too easy, the precursor alone first goes on depositing at 200 °C in rev-vdW-DF2. Only bare C atoms and chains become graphite, so any other fragments can jam the face, and delay that by over 100 K. Near or below the simulated amounts of C*, DFT's layers rebuild the face or react, so their saturation is unsure, and a real face may go on reacting. Whether rev-vdW-DF2 has a window rests on which adsorbates are assumed to crowd each other.", "rev-vdW-DF2": {"outcomes": {"50 to 200 °C": "no growth of Co, with solid C favoured", "225 to 250 °C": "self-limited growth, with solid C favoured", "275 to 650 °C": "self-limited growth"}, "°C": [100, 150, 200, 250, 300, 350, 400], "Co in a cycle": [0, 0, 0.028, 1.5, 1.8, 2.0, 2.0], "Co from the precursor alone, with no sink for its carbon": [0.0098, 0, 0, 0, 0, 0, 0], "Co from the precursor alone, if its residues can form solids, and its carbon graphite, with no barrier": [0.0098, 0, 0.82, 2.5, 12, 330, 4500], "C left in broken ligands by its first dose": [10, 15, 16, 16, 16, 16, 16], "at_200_°C_where_the_cycles_give_no_growth": {"left_on_each_nm2": {"O*": 9.8, "CCHCC*": 3.4, "C*": 1.1, "CHCCHC*": 0.36}, "most_limiting_step": "C* + O* → CO*, in the dose and purge of N2O. Its barrier on the bare face is 1.74 eV. Made ten times faster both ways, it raises the growth a few cycles later from 0.028 to 0.15, the most of 30 tried that pile up no residue. Over the last 20 of 200 more cycles the mean growth is 0.16 with that haste, and 0.028 without."}}, "r²SCAN+rVV10": {"outcomes": {"50 to 75 °C": "no growth of Co, with solid Co3O4 favoured", "100 to 225 °C": "no growth of Co, with solid C favoured", "250 to 275 °C": "self-limited growth, with solid C favoured", "300 to 350 °C": "self-limited growth, with solid Co3O4 favoured", "375 to 650 °C": "self-limited growth"}, "°C": [100, 150, 200, 250, 300, 350, 400], "Co in a cycle": [0, 0, 0.013, 0.95, 1.7, 1.7, 1.8], "Co from the precursor alone, with no sink for its carbon": [0, 0.0078, 0, 0, 0, 0, 0], "Co from the precursor alone, if its residues can form solids, and its carbon graphite, with no barrier": [0, 0.0078, 0, 0.51, 3.3, 38, 400], "C left in broken ligands by its first dose": [9.5, 11, 16, 16, 16, 17, 17], "at_225_°C_where_the_cycles_give_no_growth": {"left_on_each_nm2": {"O*": 7.1, "CCHCC*": 3.9, "C*": 0.34, "C2*": 0.26}, "most_limiting_step": "N2O* → N2* + O*, in the dose and purge of N2O. Its barrier on the bare face is 0.00 eV. Made ten times faster both ways, it raises the growth a few cycles later from 0.067 to 0.26, the most of 28 tried that pile up no residue. Over the last 20 of 200 more cycles the mean growth is 0.26 with that haste, and 0.067 without."}}, "optB88-vdW": {"outcomes": {"50 to 225 °C": "no growth of Co, with solid C favoured", "250 °C": "self-limited growth, with solid C favoured", "275 to 300 °C": "self-limited growth, with solid Co3O4 favoured", "325 to 650 °C": "self-limited growth"}, "°C": [100, 150, 200, 250, 300, 350, 400], "Co in a cycle": [0, 0, 0, 0.77, 1.8, 2.1, 2.1], "Co from the precursor alone, with no sink for its carbon": [0, 0, 0, 0, 0, 0, 0], "Co from the precursor alone, if its residues can form solids, and its carbon graphite, with no barrier": [0, 0, 0, 1.4, 4.7, 63, 670], "C left in broken ligands by its first dose": [11, 16, 16, 16, 16, 16, 16], "at_225_°C_where_the_cycles_give_no_growth": {"left_on_each_nm2": {"O*": 8.9, "CCHCC*": 2.3, "C*": 2.0, "CCHCHCHC*": 0.66}, "most_limiting_step": "C* + O* → CO*, in the dose and purge of N2O. Its barrier on the bare face is 1.76 eV. Made ten times faster both ways, it raises the growth a few cycles later from 0.12 to 0.3, the most of 33 tried that pile up no residue. Over the last 20 of 200 more cycles the mean growth is 0.3 with that haste, and 0.12 without."}}, "RPBE": {"outcomes": {"50 to 650 °C": "no growth of Co"}, "°C": [100, 150, 200, 250, 300, 350, 400], "Co in a cycle": [0, 0, 0, 0, 0, 0, 0], "Co from the precursor alone, with no sink for its carbon": [0, 0, 0, 0, 0, 0, 0], "Co from the precursor alone, if its residues can form solids, and its carbon graphite, with no barrier": [0, 0, 0, 0, 0, 0, 0], "C left in broken ligands by its first dose": [0, 0, 0, 0, 0, 0, 0], "at_400_°C_where_the_cycles_give_no_growth": {"left_on_each_nm2": {"O*": 5.5}, "most_limiting_step": "CoCp2* → Co(cyclo[CCHCHCHCH])(Cp)* + H*, in the dose and purge of CoCp2. Its barrier on the bare face is 0.69 eV. Made ten times faster both ways, it raises the growth a few cycles later from 0.00017 to 0.0017, the most of 28 tried that pile up no residue. Over the last 20 of 200 more cycles the mean growth is 0.0017 with that haste, and 0.00017 without."}}, "rev-vdW-DF2, if every adsorbate crowds every other": {"50 to 275 °C": "no growth of Co, with solid C favoured", "300 to 325 °C": "no growth of Co, with solid Co3O4 favoured", "350 °C": "self-limited growth, with solid C favoured", "375 to 650 °C": "no growth of Co, with solid Co3O4 favoured"}}, "one_simulated_cycle": {"about": "Cycle 4 of rev-vdW-DF2's simulation at 350 °C, on each nm². Only the largest amounts are given.", "doses": [{"dose": "CoCp2", "gases_given_off_less_taken_up": {"H2(g)": 7.8, "CoCp2(g)": -2.0, "CO2(g)": 1.9, "CO(g)": 1.9, "H2O(g)": 0.56, "HCN(g)": 0.36}, "left_after_its_purge": {"O*": 4.7, "C*": 4.1, "CCHCC*": 3.1}}, {"dose": "N2O", "gases_given_off_less_taken_up": {"N2O(g)": -38, "N2(g)": 38, "CO2(g)": 16, "H2(g)": 1.5, "CO(g)": 0.24, "H2O(g)": 0.021, "NO(g)": 0.014}, "left_after_its_purge": {"O*": 11, "CN*": 0.36}}]}, "simulated_window_up_to_400_°C": {"rev-vdW-DF2": "275 to 400 °C", "r²SCAN+rVV10": "375 to 400 °C", "optB88-vdW": "325 to 400 °C", "RPBE": "none", "agreement": "The functionals disagree on whether there is one.", "rev-vdW-DF2, if every adsorbate crowds every other": "none", "what the precursor's own deposition leaves of each window if its carbon can also become graphite with no barrier": {"rev-vdW-DF2": "none", "r²SCAN+rVV10": "none", "optB88-vdW": "none"}, "caveat": "Within rev-vdW-DF2's window, a long dose of the precursor by itself favours solid C. It might go on decomposing on that solid, which the model can't show, so a real window may end far lower.", "solids_within_a_cycle": "At 350 °C rev-vdW-DF2 favours solid C after CoCp2, by 0.90 eV an atom; and Co3O4 after N2O, by 0.19 eV an atom. The model keeps such atoms on top, for another dose to remove, so a real film may be less pure, or that solid.", "self-limited growth, without the window's other conditions": {"rev-vdW-DF2": "225 to 400 °C", "r²SCAN+rVV10": "250 to 400 °C", "optB88-vdW": "250 to 400 °C", "RPBE": "none"}}}